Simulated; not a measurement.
{"title": "AsH₂C(CH₃)₃(g) → AsHC(CH₃)₃* + H*, at two bonded surface atoms (bare In and bare As) on InAs(110)", "sort": "dissociative adsorption", "process": "epitaxy on InAs from the vapour, or its doping, pretreatment or contamination", "equation": "AsH₂C(CH₃)₃(g) → AsHC(CH₃)₃* + H*", "surface": "InAs(110): unreconstructed, and the face of cleavage rather than the usual one of growth. It is clean. The site is two bonded surface atoms (In and As), which are bare. In the equation, * marks a group on the surface.", "molecules": ["tert-butylarsine"], "series": [{"series": "dissociative adsorption, as the reaction changes (crystal: InAs; face: (110); cover of the other sites: none; at two bonded surface atoms (bare In and bare As))", "what_changes": "the reaction", "here": "AsH₂C(CH₃)₃(g) → AsHC(CH₃)₃* + H*"}, {"series": "dissociative adsorption, as the crystal changes (reaction: AsH₂C(CH₃)₃(g) → AsHC(CH₃)₃* + H*; face: (110); cover of the other sites: none; site: two bonded surface atoms)", "what_changes": "the crystal", "here": "InAs, at two bonded surface atoms (bare In and bare As)"}, {"series": "dissociative adsorption, as the face changes (reaction: AsH₂C(CH₃)₃(g) → AsHC(CH₃)₃* + H*; crystal: InAs; cover of the other sites: none)", "what_changes": "the face", "here": "(110), at two bonded surface atoms (bare In and bare As)"}], "method": {"slab": "The slab has 5 atomic layers, and was built at the bulk's r²SCAN+rVV10 lattice constants. Its lowest layer is held, as is the underside's ending of H. The top's reconstruction and cover were chosen, and weren't tested against others. For this record DFT relaxed all but the 24 held atoms of the slab's 72 (In₃₀As₃₀H₁₂), in a periodic cell of 12.90 by 12.17 Å at 90° (1.57 nm²) that is 27.5 Å high.", "dft": "Plane-wave PAW DFT in our DFT code, with a cutoff of 510 eV (around which the plane waves fade out), a 2×2 mesh of k-points shifted from Γ by 0.5 and 0.5 of a step, Gaussian smearing of 0.02 eV and a dipole correction. Each gas is one molecule in a box, at the same cutoff. Structures were converged on r²SCAN+rVV10's own forces, to 0.03 eV/Å unless a doubt says otherwise, by our optimiser, in which a learned potential only chooses the next point. Each energy is then a single point with a search for lower electronic states, magnetic ones included. The values in HSE06-D3(BJ), rev-vdW-DF2, RPBE and ωB97M-V are such single points on r²SCAN+rVV10's structures, and not those methods' own minima or saddles. RPBE has no dispersion term, so can put a state that dispersion binds, as it does a large adsorbed molecule, far too high.", "search": "Paths were searched with the potential PET-MAD (PET-MAD-S 1.6, learned from r²SCAN without spin), with D3(BJ) added. From 2 choices of reacting atoms it relaxed 112 poses with the bonds half made, tried to climb from 16 of them to saddles, and drove the bonds from 10 other starts, and found 24 paths, repeats included. The choices were of these sorts: AsHC(CH₃)₃ goes to the In atom and H to the As atom; AsHC(CH₃)₃ goes to the As atom and H to the In atom. 3 of the lowest paths were then tried in DFT. The record gives one that runs downhill from the gas if there is one, and otherwise the lowest, preferring those without side reactions. Each saddle has a negative curvature in DFT, and was followed down on both sides. A lower path, or another reaction altogether, may exist. Any barrier between the gas and the path's start wasn't searched for in DFT.", "zero_point_terms": "They are harmonic, from the vibrations of 10 atoms at and around the reacting bonds, with all the others held. Each is for r²SCAN+rVV10's own states, and needn't suit a method whose value is between others. None is given for a value whose free molecule isn't wholly among those atoms.", "warnings": "The optimiser's points go through the program's interface for dynamics, which can warn of a trajectory's energy whenever the search jumps to an unrelated structure. A real change of electronic state at a given structure shows against its single point, and is then listed as a doubt."}, "known_errors": ["This sort of step missed our check against measurements. Against 3 measured activation energies of hydrides' and HCl's sticking on Si(001) and Ge(001), with zero-point terms added and the lowest of our mechanisms for each, r²SCAN+rVV10 was off by 0.33 eV on average (98% of their mean size), and too low in each. On the same structures the error was 0.26 eV (77%) in HSE06-D3(BJ), 0.21 eV (62%) in rev-vdW-DF2, 0.19 eV (57%) in RPBE. An apparent activation energy of sticking is only a rough measure of the saddle's energy from the gas.", "In 94 random steps of this kind, a second search with two to four times the tries found a path more than 0.1 eV lower, or one with no barrier, in 6, where barriers averaged 1.0 eV. Six slower ones hadn't ended, and neither search can find a mechanism that wasn't among its routes.", "On our structures, mostly of non-metals, VASP's single points repeated 133 of r²SCAN+rVV10's barriers to 0.008 eV on average (1% of their mean size), and 159 reaction energies to 0.012 eV (1%). A finer k-mesh moved such values by under 0.01 eV on average (under 1%), and by 0.17 eV at most.", "Energies are electronic ones, extrapolated to no smearing, with no zero-point, thermal or entropy terms and no spin–orbit coupling. They hold for this slab and coverage, and the slab's size wasn't varied for this case."], "reacting_bonds": {"site_and_mechanism": "AsHC(CH₃)₃ goes to the In atom and H to the As atom", "bonds_to_form": ["As73–In8", "H87–As4"], "bonds_to_break": ["As73–H87"]}, "outcome": "One saddle was found on the path.", "values": [{"quantity": "barrier", "definition": "The energy of the saddle less that of the adsorbed complex. The path itself starts 0.10 eV above the latter, and no barrier between those two was calculated.", "eV": {"r²SCAN+rVV10": 1.23, "HSE06-D3(BJ)": 1.31, "rev-vdW-DF2": 1.17, "RPBE": 1.11, "ωB97M-V": 1.59}, "agreement": "The slab's 4 methods with dispersion span 0.42 eV, or 34% of r²SCAN+rVV10's value.", "zero_point_term_to_add_eV": {"r²SCAN+rVV10": -0.1}}, {"quantity": "saddle's energy from the gas", "definition": "The energy of the saddle less that of the reactants apart. It's negative where the saddle lies below the gas's level.", "eV": {"r²SCAN+rVV10": 0.29, "HSE06-D3(BJ)": 0.14, "rev-vdW-DF2": 0.41, "RPBE": 1.05, "ωB97M-V": 0.6}, "agreement": "The slab's 4 methods with dispersion agree on the sign, and span 0.46 eV, or 159% of r²SCAN+rVV10's value. RPBE, without dispersion, has the same sign as r²SCAN+rVV10."}, {"quantity": "reverse barrier", "definition": "The energy of the saddle less that of the path's end.", "eV": {"r²SCAN+rVV10": 1.08, "HSE06-D3(BJ)": 1.16, "rev-vdW-DF2": 1.07, "RPBE": 1.0, "ωB97M-V": 1.46}, "agreement": "The slab's 4 methods with dispersion span 0.39 eV, or 36% of r²SCAN+rVV10's value.", "zero_point_term_to_add_eV": {"r²SCAN+rVV10": -0.08}}, {"quantity": "adsorption energy", "definition": "The energy of the adsorbed complex less that of the reactants apart. It's negative where the gas binds, before it reacts. Only places near the reacting sites were searched.", "eV": {"r²SCAN+rVV10": -0.94, "HSE06-D3(BJ)": -1.18, "rev-vdW-DF2": -0.76, "RPBE": -0.05, "ωB97M-V": -1.0}, "agreement": "The slab's 4 methods with dispersion agree on the sign, and span 0.42 eV, or 45% of r²SCAN+rVV10's value. RPBE, without dispersion, has the same sign as r²SCAN+rVV10."}, {"quantity": "reaction energy", "definition": "The energy of the path's end less that of the reactants apart. It's negative where the step releases energy. The product is the minimum in which this path ends, and may not be the lowest.", "eV": {"r²SCAN+rVV10": -0.79, "HSE06-D3(BJ)": -1.02, "rev-vdW-DF2": -0.66, "RPBE": 0.06, "ωB97M-V": -0.87}, "agreement": "The slab's 4 methods with dispersion agree on the sign, and span 0.36 eV, or 46% of r²SCAN+rVV10's value. RPBE, without dispersion, has the opposite sign to r²SCAN+rVV10."}], "rate_constants": {"about": "log₁₀ of rates in s⁻¹ over one saddle at one site, by harmonic transition-state theory. Each takes its method's energies, and r²SCAN+rVV10's quantum vibrations of the atoms that the zero-point terms cover, with those under 50 cm⁻¹ raised to that. The spread is that of the methods with dispersion. It isn't the whole error, since tunnelling, other paths, anharmonic motion and the other atoms' entropy are left out. None is given where a barrier is too low for the theory, or from a molecule that the method binds by under 3kT. They haven't been checked against measurements, and aren't rates of growth or etching.", "tables": [{"of": "From the adsorbed complex over the saddle. The molecule can desorb instead, so this doesn't rank gases by how readily they react.", "rates": [{"celsius": 400, "log10_per_second": {"r²SCAN+rVV10": 4.2, "HSE06-D3(BJ)": 3.5, "rev-vdW-DF2": 4.6, "RPBE": null, "ωB97M-V": 1.4}, "spread_in_decades": 3.2}, {"celsius": 550, "log10_per_second": {"r²SCAN+rVV10": 5.7, "HSE06-D3(BJ)": 5.2, "rev-vdW-DF2": 6.1, "RPBE": null, "ωB97M-V": 3.5}, "spread_in_decades": 2.6}, {"celsius": 700, "log10_per_second": {"r²SCAN+rVV10": 6.9, "HSE06-D3(BJ)": 6.4, "rev-vdW-DF2": 7.1, "RPBE": null, "ωB97M-V": 5.0}, "spread_in_decades": 2.1}]}, {"of": "Backwards from the path's end over the saddle.", "rates": [{"celsius": 400, "log10_per_second": {"r²SCAN+rVV10": 5.1, "HSE06-D3(BJ)": 4.5, "rev-vdW-DF2": 5.2, "RPBE": 5.7, "ωB97M-V": 2.2}, "spread_in_decades": 3.0}, {"celsius": 550, "log10_per_second": {"r²SCAN+rVV10": 6.5, "HSE06-D3(BJ)": 6.0, "rev-vdW-DF2": 6.6, "RPBE": 7.0, "ωB97M-V": 4.2}, "spread_in_decades": 2.4}, {"celsius": 700, "log10_per_second": {"r²SCAN+rVV10": 7.5, "HSE06-D3(BJ)": 7.1, "rev-vdW-DF2": 7.5, "RPBE": 7.9, "ωB97M-V": 5.5}, "spread_in_decades": 2.0}]}]}, "states": {"about": "All of these are r²SCAN+rVV10's, unless a key names another method. An atom's number is its place in the cell, and a bonded neighbour is any atom within about 1.3 times the sum of the covalent radii, which at a saddle can be a mere contact. Energies count from the surface before the step, with any arriving gas far away. An imaginary wavenumber is from DFT's curvature along a direction that the optimiser's model gave, so its size is a lower limit. Stiff vibrations are the harmonic ones above 1300 cm⁻¹, of the atoms around the reacting bonds alone. A slab's gap and edges are those of the whole thin slab at its k-points, surface states and underside included, so they aren't the material's own. Those points omit Γ, so they can overstate even the slab's gap, and serve only to compare states. Where a molecule has no bound empty level, its LUMO is a state of its box. The dipole is the whole cell's, and is positive where its positive end is on top.", "in_order": [{"state": "the surface before the step", "is": "a minimum", "bonded_neighbours_Å": {"As4": "In7 2.61, In8 2.61, In16 2.65", "In8": "As20 2.60, As5 2.61, As4 2.61"}, "bader_charges_e": {"As4": -0.68, "In8": 0.74}, "gap_eV": {"r²SCAN+rVV10": 1.79, "HSE06-D3(BJ)": 2.13}, "band_edges_from_the_vacuum_eV": {"r²SCAN+rVV10": {"highest_filled": -5.36, "lowest_empty": -3.57}, "HSE06-D3(BJ)": {"highest_filled": -5.51, "lowest_empty": -3.38}}, "dipole_e_Å": 0.12}, {"state": "the arriving gas", "is": "a molecule of AsC₄H₁₁", "lengths_Å": {"As73–H87": 1.52}, "stiff_vibrations_per_cm": [2159, 2173], "bonded_neighbours_Å": {"As73": "H88 1.52, H87 1.52, C74 2.01", "H87": "As73 1.52"}, "bader_charges_e": {"As73": 0.73, "H87": -0.27}, "homo_lumo_gap_eV": {"r²SCAN+rVV10": 5.76, "HSE06-D3(BJ)": 5.99}}, {"state": "the adsorbed complex", "is": "a minimum off the path, the lowest that was found with the gas whole, which may lie at another site", "energy_eV": -0.94, "lengths_Å": {"As73–H87": 1.51, "As73–In8": 2.82, "H88–As11": 2.97}, "stiff_vibrations_per_cm": [2209, 2234], "bonded_neighbours_Å": {"In8": "As20 2.62, As4 2.64, As5 2.64, As73 2.82", "As11": "In3 2.61, In2 2.61, In23 2.66", "As73": "H88 1.51, H87 1.51, C74 1.99, In8 2.82", "H87": "As73 1.51", "H88": "As73 1.51"}, "bader_charges_e": {"In8": 0.78, "As11": -0.73, "As73": 0.69, "H87": -0.23, "H88": -0.21, "sum over the atoms from the gas": 0.14}, "gap_eV": {"r²SCAN+rVV10": 1.8, "HSE06-D3(BJ)": 2.15}, "dipole_e_Å": 0.72}, {"state": "the path's start", "is": "a minimum", "energy_eV": -0.84, "lengths_Å": {"As73–In8": 2.84, "H87–As4": 3.51, "As73–H87": 1.51}}, {"state": "the saddle", "is": "a saddle", "energy_eV": 0.29, "lengths_Å": {"As73–In8": 2.66, "H87–As4": 1.74, "As73–H87": 1.91}, "angles_deg": {"H87–As73–In8": 77, "As73–H87–As4": 124}, "imaginary_wavenumber_per_cm": 588, "stiff_vibrations_per_cm": [2170], "bonded_neighbours_Å": {"As4": "H87 1.74, In7 2.60, In16 2.65, In8 2.70", "In8": "As20 2.61, As5 2.63, As73 2.66, As4 2.70", "As73": "H88 1.52, H87 1.91, C74 2.02, In8 2.66", "H87": "As4 1.74, As73 1.91"}, "bader_charges_e": {"As4": -0.66, "In8": 0.77, "As73": 0.28, "H87": -0.02, "sum over the atoms from the gas": -0.11}, "gap_eV": {"r²SCAN+rVV10": 1.8, "HSE06-D3(BJ)": 2.14}, "dipole_e_Å": 0.46}, {"state": "the path's end", "is": "a minimum", "energy_eV": -0.79, "lengths_Å": {"As73–In8": 2.63, "H87–As4": 1.51, "As73–H87": 4.47}, "stiff_vibrations_per_cm": [2139, 2176], "bonded_neighbours_Å": {"As4": "H87 1.51, In7 2.63, In16 2.65, In8 2.78", "In8": "As73 2.63, As5 2.64, As20 2.67, As4 2.78", "As73": "H88 1.52, C74 2.03, In8 2.63", "H87": "As4 1.51"}, "bader_charges_e": {"As4": -0.35, "In8": 0.77, "As73": 0.26, "H87": -0.22, "sum over the atoms from the gas": -0.44}, "gap_eV": {"r²SCAN+rVV10": 1.82, "HSE06-D3(BJ)": 2.17}, "dipole_e_Å": 0.26}]}, "structures": {"about": "Positions in Å of the reacting groups and the atoms that hold them, with the vacuum along +z. The slab is periodic in its plane, so two bonded atoms may be printed a cell apart. The minima and saddles are r²SCAN+rVV10's.", "the path's start": "As4 2.14 4.23 16.26; As5 6.44 4.26 16.29; In7 0.00 5.52 15.56; In8 4.29 5.67 15.73; In16 2.15 2.97 13.94; As20 4.30 7.50 13.87; As73 3.92 6.81 18.31; C74 4.98 7.86 19.65; C75 4.65 7.35 21.05; H76 5.21 7.95 21.78; H77 3.59 7.45 21.27; H78 4.94 6.31 21.18; C79 6.45 7.63 19.31; H80 7.07 8.17 20.03; H81 6.72 6.58 19.36; H82 6.69 8.01 18.31; C83 4.59 9.32 19.49; H84 5.21 9.93 20.16; H85 4.76 9.68 18.48; H86 3.54 9.49 19.75; H87 3.82 5.50 19.06; H88 2.52 7.27 18.62", "the saddle": "As4 2.16 4.39 16.00; As5 6.44 4.27 16.30; In7 -0.09 5.60 15.52; In8 4.40 5.89 15.87; In16 2.16 2.82 13.88; As20 4.32 7.53 13.86; As73 3.36 6.31 18.29; C74 4.22 7.27 19.85; C75 3.26 7.19 21.03; H76 3.72 7.69 21.90; H77 2.32 7.69 20.82; H78 3.05 6.16 21.32; C79 5.52 6.54 20.15; H80 6.03 7.03 20.99; H81 5.36 5.50 20.41; H82 6.20 6.57 19.29; C83 4.47 8.71 19.44; H84 4.94 9.25 20.27; H85 5.14 8.77 18.58; H86 3.55 9.23 19.18; H87 2.43 4.76 17.68; H88 2.27 7.30 17.95", "the path's end": "As4 2.23 4.60 15.84; As5 6.47 4.20 16.31; In7 -0.17 5.62 15.53; In8 4.58 6.04 16.21; In16 2.16 2.90 13.81; As20 4.32 7.43 13.95; As73 3.95 7.41 18.36; C74 5.49 6.98 19.61; C75 5.36 5.52 20.02; H76 6.10 5.28 20.79; H77 4.37 5.31 20.43; H78 5.53 4.85 19.17; C79 6.85 7.25 18.99; H80 7.64 7.04 19.72; H81 7.03 6.61 18.12; H82 6.95 8.29 18.66; C83 5.29 7.89 20.82; H84 6.07 7.69 21.56; H85 5.35 8.94 20.55; H86 4.32 7.72 21.30; H87 2.00 3.63 16.98; H88 4.58 8.68 17.80"}, "run_times": ["relaxations with the learned potential PET-MAD and D3(BJ) (72 atoms): 22 s on 8 vCPUs (AMD EPYC).", "search for the step's paths with the learned potential PET-MAD and D3(BJ) (88 atoms): 1,643 s on 16 vCPUs (AMD EPYC).", "r²SCAN+rVV10 relaxation in our DFT code, with the learned potential PET-MAD choosing the steps, 4 runs (72 to 88 atoms): 62 to 300 s each on 16 vCPUs (AMD EPYC, Intel Xeon).", "r²SCAN+rVV10 single point in our DFT code, with a search for lower electronic states, 7 runs (72 to 88 atoms): 103 to 381 s each on 16 vCPUs (AMD EPYC, AMD EPYC 9755, Intel Xeon 6975P-C, Intel Xeon Platinum 8488C).", "r²SCAN+rVV10 relaxation of a molecule in our DFT code, with the learned potential PET-MAD choosing the steps (16 atoms): 36 s on 8 vCPUs (AMD EPYC).", "r²SCAN+rVV10 single point of a molecule in our DFT code, with a search for lower electronic states (16 atoms): 24 s on 8 vCPUs (AMD EPYC).", "r²SCAN+rVV10 search for saddles and their ends in our DFT code, with the learned potential PET-MAD choosing the steps (88 atoms): 2,453 s on 16 vCPUs (Intel Xeon).", "rev-vdW-DF2 single point of a molecule in our DFT code, with a search for lower electronic states (16 atoms): 18 s on 8 vCPUs (AMD EPYC).", "RPBE single point of a molecule in our DFT code, with a search for lower electronic states (16 atoms): 15 s on 8 vCPUs (AMD EPYC).", "HSE06-D3(BJ) single point of a molecule in our DFT code, with a search for lower electronic states (16 atoms): 27 s on 8 vCPUs (AMD EPYC).", "ωB97M-V single point of a molecule in our DFT code, with a search for lower electronic states (16 atoms): 60 s on 8 vCPUs (AMD EPYC).", "rev-vdW-DF2 single point in our DFT code, with a search for lower electronic states (72 atoms): 68 s on 16 vCPUs (AMD EPYC).", "RPBE single point in our DFT code, with a search for lower electronic states (72 atoms): 62 s on 16 vCPUs (AMD EPYC).", "HSE06-D3(BJ) single point in our DFT code, with a search for lower electronic states (72 atoms): 30 s on one H200.", "ωB97M-V single point in our DFT code, with a search for lower electronic states (72 atoms): 80 s on one H200.", "rev-vdW-DF2 single points on 3 structures in our DFT code, with a search for lower electronic states (88 atoms): 347 s on 16 vCPUs (AMD EPYC).", "RPBE single points on 3 structures in our DFT code, with a search for lower electronic states (88 atoms): 294 s on 16 vCPUs (AMD EPYC).", "HSE06-D3(BJ) single points on 3 structures in our DFT code, with a search for lower electronic states (88 atoms): 109 s on one H100.", "ωB97M-V single points on 3 structures in our DFT code, with a search for lower electronic states (88 atoms): 281 s on one H100.", "r²SCAN+rVV10 force constants by finite differences in our DFT code, 4 runs (72 to 88 atoms): 476 to 1,798 s each on 16 vCPUs (AMD EPYC, Intel Xeon 6975P-C).", "r²SCAN+rVV10 force constants by finite differences in our DFT code (16 atoms): 74 s on 8 vCPUs (AMD EPYC)."]}